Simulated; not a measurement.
{"formula": "Ag2CuSiTe4", "space_group": "I-4", "property": "electric field gradients and quadrupole couplings", "method": {"name": "r²SCAN+rVV10", "program": "dft", "known_error": "In our tests on 74 crystals, 83 quadrupole couplings of various elements lay typically 10% from the measured ones, and within 25% four times in five, though small ones can be far off."}, "notes": ["The gradients are for atoms at rest. Vzz is the tensor's principal value of largest size. A coupling is the size of eQVzz/h, for the isotope's tabulated quadrupole moment Q (Stone, IAEA, INDC(NDS)-0833, 2021). A site's number counts its element's sites in the structure's order.", "Spin–orbit coupling is left out, which can move the gradients at and beside Te. In our tests it moved some heavy elements' by next to nothing, and Bi's in Bi₂Se₃ by over half."], "caution": "Some of these results are doubtful; see the notes after them.", "structure": {"cell": {"a": 6.202, "c": 11.744}, "sites": [["Ag", "2a", 0, 0, 0], ["Ag", "2c", 0, 0.5, 0.25], ["Cu", "2b", 0, 0, 0.5], ["Si", "2d", 0, 0.5, 0.75], ["Te", "8g", 0.2212, 0.252, 0.6237]], "relaxed_in": "r²SCAN+rVV10", "starting_structure": "a calculated one from the Alexandria database"}, "values": {"sites": {"Ag1": {"Vzz_1e21_V_per_m2": 0.62, "asymmetry": 0.0}, "Ag2": {"Vzz_1e21_V_per_m2": 4.78, "asymmetry": 0.0}, "Cu": {"Vzz_1e21_V_per_m2": -0.64, "asymmetry": 0.0, "Vzz_axis": "along c", "isotope": "63Cu", "quadrupole_coupling_size_MHz": 3.38, "highest_NQR_line_MHz": 1.69}, "Si": {"Vzz_1e21_V_per_m2": 0.07, "asymmetry": 0.0}, "Te": {"Vzz_1e21_V_per_m2": 38.4, "asymmetry": 0.07}}}, "ground_state": {"method": "r²SCAN+rVV10", "program": "dft", "energy_above_hull_meV_per_atom": 19, "magnetic_order": "none"}, "notes_on_the_results": {"notes": ["At Cu, a coarser mesh of k-points changes the gradient by 14%.", "By Löwdin's projections, Cu's d orbitals hold 9.77 electrons, and dxy + dx²−y² − (dxz + dyz)/2 − dz² is −0.01, with z along the axis of Vzz. These counts move charge from anions to cations, so they compare only between sites with like neighbours, and to about 0.03 electron. A positive imbalance makes Vzz more positive, but uneven p orbitals, which aren't counted, often outweigh it.", "At Ag1, Ag2, Si and Te, a coarser mesh of k-points may change the gradient by up to a quarter, or by 0.04 × 10²¹ V/m² where it is small."]}, "run_times": {"this_property": ["r²SCAN+rVV10 single point with electric field gradients, 2 runs (8 atoms): 23 s (800 k-points) and 39 s (2,000 k-points) on 16 vCPUs (AMD EPYC).", "r²SCAN+rVV10 single point (8 atoms, 432 k-points): 23 s on 16 vCPUs (AMD EPYC).", "Together these used 23 vCPU-minutes."]}}